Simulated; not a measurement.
{"formula": "AgBi3O2(PO4)2", "space_group": "P1", "property": "point defect", "of": {"defect": "Ag vacancy"}, "method": {"name": "r²SCAN supercell at one k-point, searched from several starting structures in PBEsol, corrected for its size, and set against HSE06's band edges", "program": "VASP 6.6.1, with our DFT code for the band edges and the permittivity, and pydefect 0.10.1 for the correction", "known_error": "This sort of defect wasn't checked systematically, but donors' levels deeper than 0.1 eV were 0.4 eV from measured ones on average, and anion vacancies' 0.6 eV, and localised holes were up to 0.8 eV too deep; formation energies were 0.5 eV off for Schottky and Frenkel pairs, nearly all in halides, and a like calculation of neutral oxygen vacancies was 0.8 eV off."}, "notes": ["Charges from +1 to −1 were calculated, in a supercell of 80 atoms whose images lie 10.8 Å apart. There, at one mean-value k-point, away from Γ, VASP relaxed eight defect structures with PBEsol, and then, with r²SCAN, the best at each charge that the defect held. A relaxation stops, often at its first step in the second functional, once it is predicted to gain under 4 meV more in the first or 8 meV in the second, and that gain is counted. One that runs out of steps may have up to 50 meV left. The size correction (after Kumagai and Oba) uses a static permittivity of 17 to 32 by axis.", "In such a compound of Bi, HSE06's gap may be too wide as well as too narrow, and the levels' depths err with it. The edges' error also passes into the formation energies of charged states, and of those with a shallow or localised carrier.", "The remaining notes are on the crystal's structure and ground state.", "r²SCAN puts Cu's and Ag's filled d levels too high, so such a compound's gap is typically 0.8 to 1.5 eV too narrow, and can close.", "With spin–orbit coupling a gap in r²SCAN is usually too narrow, so it needn't be nearer the real one than the gap without."], "caution": "Some of these results are doubtful; see the notes after them.", "structure": {"cell": {"a": 5.673, "b": 6.636, "c": 6.885, "alpha": 105.64, "beta": 109.56, "gamma": 99.34}, "sites": [["Ag", "1a", 0, 0, 0], ["Bi", "1a", 0.18, 0.5857, 0.072], ["Bi", "1a", 0.4304, 0.1922, 0.7336], ["Bi", "1a", 0.7499, 0.4104, 0.327], ["P", "1a", 0.3911, 0.6506, 0.6555], ["P", "1a", 0.8098, 0.9665, 0.4295], ["O", "1a", 0.2112, 0.6411, 0.4251], ["O", "1a", 0.2132, 0.5123, 0.7303], ["O", "1a", 0.3527, 0.3189, 0.064], ["O", "1a", 0.5036, 0.8876, 0.8157], ["O", "1a", 0.5965, 0.0818, 0.4408], ["O", "1a", 0.6054, 0.5406, 0.6436], ["O", "1a", 0.6696, 0.7254, 0.2754], ["O", "1a", 0.8249, 0.3502, 0.0138], ["O", "1a", 0.9751, 0.0839, 0.3334], ["O", "1a", 0.9912, 0.9746, 0.6555]], "relaxed_in": "r²SCAN", "starting_structure": "a guess, made by putting other elements into another crystal's structure, and relaxing or resizing it with learned potentials"}, "values": {"host_band_gap_eV": 3.72, "stable_charges": [0, -1], "further_charges_may_be_stable": true, "transition_levels": [{"charges": "0/-1", "above_valence_band_eV": 1.16, "below_conduction_band_eV": 2.56, "kind": "hole localised at the defect"}], "formation_energy_with_fermi_level_at_valence_band_top_eV": {"0": 0.76, "-1": 1.93}, "formation_energy_with_fermi_level_in_mid_gap_eV": 0.07, "growth_for_these_energies": {"chemical_potentials_from_elements_at_0_K_eV": {"Ag": 0.0}, "in_equilibrium_with": ["elemental Ag", "solid AgBi₆O₄(PO₄)₄ (structure by analogy)", "solid Bi₃O₃(PO₄) (structure by analogy)", "solid BiPO₄ from the Materials Project"]}, "unpaired_electrons": {"0": 1, "-1": 0}, "capture_of_a_carrier": {"charge_before": 0, "captures": "electron", "zero_phonon_line_eV": 2.56, "relaxation_energy_eV": 1.06, "mean_phonon_energy_meV": 55, "huang_rhys_factor": null, "classical_barrier_to_nonradiative_capture_eV": 0.53, "emission_peak_if_radiative_eV": 1.5, "emission_width_at_300_K_eV": 0.64}}, "ground_state": {"method": "r²SCAN", "program": "our DFT code", "energy_above_hull_meV_per_atom": 5, "magnetic_order": "none"}, "notes_on_the_results": {"notes": ["Aligned by the mean electrostatic potential, HSE06's valence-band top lies 0.85 eV below r²SCAN's, and its conduction-band bottom 0.29 eV above r²SCAN's, whose gap is 2.58 eV with the supercell's settings. These values leave out spin–orbit coupling, which narrows the ground state's gap by 0.46 eV. Unless it is said below, a deep level stays put while those edges move, so its depth changes by that edge's shift.", "At the level (0/−1) the hole is localised on a single Ag (one with 4 O neighbours). Its energy is taken from the orbital that it empties, in the distorted cell with that orbital filled, since r²SCAN would spread it out, and moves with the valence-band top from r²SCAN to HSE06. It isn't known whether the defect can turn positive, since no starting structure put a second hole into the first one's distortion.", "At a charge of −1, its 5 nearest O (at first 2.27 to 2.66 Å away) move about 0.05 Å outwards. At a charge of 0 the defect has the localised hole. 71% of its orbital is on one Ag, with 6% on one O nearby. The Ag's 4 bonds to O, of 2.24 to 2.57 Å, shorten by between 0.09 and 0.32 Å. The Ag moves 0.43 Å relative to those neighbours.", "By these energies the crystal can't form from O₂ at 1000 K and 1 bar (−1.10 eV for O), so, of the growths that its competing phases allow, the one that needs the least of that gas is taken, whether or not it is the best. These energies put the crystal 5 meV per atom above its competing phases of other formulas, which is within the functional's error, so it is taken as level with them, which narrows the chemical potentials' range or fixes them.", "At a charge of 0 the defect can capture an electron from the conduction-band bottom, which frees 2.56 eV. The atoms then move, by 6.0 amu^½ Å in mass-weighted distance, and give 1.06 eV to phonons, so the emission peaks at 1.50 eV. Of that relaxation, 0.31 eV is the correction for the cell's size, mostly for the ions' polarisation beyond it. The motion and its forces are only those within the cell. By the forces that set off that motion, the phonons' mean energy is 55 meV, and so the Huang–Rhys factor is 19. That makes the band 0.57 eV wide at half its height in the cold, and 0.64 eV at 300 K. The two states' parabolas cross 0.53 eV up, which is the classical barrier to capture without light. Any error in HSE06's gap passes into these energies. Stiff modes rule the phonons' mean energy, and far softer ones the atoms' motion, so that Huang–Rhys factor can't be trusted. The electron is taken from its band's edge, though by this method it first traps itself in this crystal, by 0.75 eV, which would lower the zero-phonon line by as much. In our tests in GaN, this method's emission peaks were 0.15 to 0.9 eV too low.", "With the Fermi level at the valence-band top, Bi on Ag's site and a distant vacancy of Bi together cost 0.8 eV less, so there this vacancy may turn into such a pair. By this method a hole also traps itself in the perfect crystal, by 0.95 eV, so no more than the rest of its depth binds it to the defect.", "With the Fermi level at the valence-band top, the formation energy is 2.68 eV at a charge of +1. By these runs that charge is never stable, and in a larger cell the defect may not keep it.", "With the Fermi level less than 1.80 eV below the conduction-band bottom its energy is below zero, so it would form until it had pushed the Fermi level back."]}, "run_times": {"this_property": ["Our DFT code, r²SCAN single point (16 atoms, 48 k-points): 19 s on 4 vCPUs (AMD EPYC).", "Our DFT code, HSE06 single point with band energies (16 atoms, 48 k-points, bands at 3 k-points): 3.0 min on 16 vCPUs (AMD EPYC).", "Our DFT code, r²SCAN single point with band energies (16 atoms, 100 k-points, bands at 4 k-points): 12 s on 16 vCPUs (AMD EPYC).", "Our DFT code, r²SCAN DFPT Γ-point phonons, permittivity and Born charges with their ground state (16 atoms, 80 k-points, further k-points of its own for the field's response): 92 s on 16 vCPUs (AMD EPYC).", "pydefect, finite-size charge corrections, 16 runs: 3 s each on 4 vCPUs, summing to 48 s.", "Its runs, timed or not, include those on the perfect crystal, and any on an element, but not those behind its hull of competing phases."]}}